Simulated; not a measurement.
{"formula": "CuFeCr4Se4S4", "space_group": "F-43m", "property": "lattice thermal conductivity", "of": {"temperature_K": 300}, "method": {"name": "the phonons' Boltzmann equation with three-phonon, four-phonon and isotope scattering but none by spins, and wave-like tunnelling between branches, on forces from r²SCAN", "program": "The DFT code, phono3py 4.13 and FourPhonon 1.3, with our own scripts for the force constants", "known_error": "In our test of r²SCAN near 300 K on 44 crystals that are bonded in three dimensions, it lay typically 13% above single crystals' measured values and 50% above polycrystals', and one in ten was off by a factor of 2. None of those was a metal or a magnet, or held hydrogen."}, "notes": ["Se and S are ordered here on sites with like surroundings, over which a real sample may mix them at random. The conductivity is the ordered model's. Scattering by disorder is left out, so the disordered alloy's may be several times lower, above all where it mixes unlike masses.", "The conductivity is a mean over directions, for the perfect lattice as it is at 0 K, whether or not that survives to this temperature.", "The force constants were fitted to the forces in 56 randomly displaced supercells, without the long-range forces of Born charges, for which the crystal's gap in r²SCAN is too narrow.", "The forces are those of the ferrimagnetic state that was calculated, at 0 K. Heat that the spins carry is left out, and so is their scattering of phonons. That scattering would lower the lattice's part, above all where the spins are disordered. In our test at 300 K, MnF₂, MnO and MnTe, and NiO and Fe₂O₃ with a U, came out at 0.7 to 1.4 times their measured conductivities, but Cr₂O₃ at 3.4 times.", "The strongest bonds set the cubic forces' share, which says little of a loosely held atom.", "The carriers' medians are weighted by the heat that each mode carries, and that of the free path needn't be the product of the other two. These medians follow whichever modes still carry the heat, so more scattering can raise them.", "Branches are counted from the lowest at each wavevector.", "The phonons' mesh has 729 wavevectors, and a listed mode's share of the heat is that of all its equivalent wavevectors together. The modes nearest Γ also stand for the longer waves that the mesh misses, so their shares, and those of the lowest frequencies, depend on the mesh.", "Tunnelling between branches is in the conductivity, and is left out of the shares of the heat and of the medians.", "The heat capacity and the diffusivity too are the vibrations' alone.", "Wavevectors q are in the reciprocal axes of the conventional cell.", "The remaining notes are on the crystal's structure and ground state.", "r²SCAN's large moments can open a gap in a chalcogenide or pnictide of Fe, Co or Ni that is really a metal, as FeSe is, though a real gap may also be over twice as wide.", "r²SCAN can choose the wrong magnetic order, or give one to a crystal that really has none."], "values": {"conductivity_W_per_m_K": 7.2, "isotopically_pure_conductivity_W_per_m_K": 7.3, "conductivity_in_100_nm_grains_W_per_m_K": 3.7, "frequency_below_which_heat_is_carried_in_100_nm_grains_cm-1": {"50%": 61, "90%": 122}, "percent_of_heat_by_the_lowest_three_branches_in_100_nm_grains": 82, "lattice_thermal_diffusivity_mm2_per_s": 3.6, "isochoric_heat_capacity_MJ_per_m3_K": 1.99, "heat_carriers": {"median_free_path_nm": 93, "median_speed_km_per_s": 2.7, "median_lifetime_ps": 27, "percent_of_heat_capacity_that_carries_half_the_heat": 0.68}, "frequency_below_which_heat_is_carried_cm-1": {"50%": 48, "90%": 88}, "percent_of_heat_by_frequency_cm-1": {"0 to 20": 10, "20 to 40": 31, "40 to 60": 24, "60 to 80": 24, "80 to 100": 3, "100 to 120": 3, "120 to 140": 3, "over 140": 3}, "percent_of_heat_by_branch": {"1": 33, "2": 35, "3": 22, "4": 1, "5": 0, "6": 0, "7 to 42": 8}, "modes_that_carry_the_most_heat": [{"branch": 3, "at": "q = (1/9, 1/9, 1/9)", "equivalent_wavevectors": 8, "frequency_cm-1": 34, "speed_km_per_s": 5.3, "lifetime_ps": 48, "percent_of_heat": 5.9}, {"branch": 1, "at": "q = (1/9, 1/9, 1/9)", "equivalent_wavevectors": 8, "frequency_cm-1": 17, "speed_km_per_s": 2.7, "lifetime_ps": 160, "percent_of_heat": 5.0}, {"branch": 2, "at": "q = (1/9, 1/9, 1/9)", "equivalent_wavevectors": 8, "frequency_cm-1": 17, "speed_km_per_s": 2.7, "lifetime_ps": 160, "percent_of_heat": 5.0}, {"branch": 3, "at": "q = (1/3, 1/9, 1/9)", "equivalent_wavevectors": 24, "frequency_cm-1": 61, "speed_km_per_s": 4.7, "lifetime_ps": 21, "percent_of_heat": 4.4}, {"branch": 2, "at": "q = (1/3, 1/9, 1/9)", "equivalent_wavevectors": 24, "frequency_cm-1": 34, "speed_km_per_s": 2.7, "lifetime_ps": 58, "percent_of_heat": 3.9}, {"branch": 1, "at": "q = (1/3, 1/9, 1/9)", "equivalent_wavevectors": 24, "frequency_cm-1": 34, "speed_km_per_s": 2.8, "lifetime_ps": 51, "percent_of_heat": 3.8}, {"branch": 1, "at": "q = (2/9, 2/9, 0)", "equivalent_wavevectors": 12, "frequency_cm-1": 27, "speed_km_per_s": 2.6, "lifetime_ps": 100, "percent_of_heat": 3.6}, {"branch": 2, "at": "q = (2/9, 2/9, 0)", "equivalent_wavevectors": 12, "frequency_cm-1": 30, "speed_km_per_s": 2.9, "lifetime_ps": 78, "percent_of_heat": 3.4}], "heat_capacity_weighted_anharmonic_linewidth_percent_of_frequency": 1.4, "cubic_forces_at_classical_thermal_displacements_percent_of_harmonic": 17, "four_phonon_percent_of_heat_carrying_phonons_scattering": 7, "tunnelling_percent_of_conductivity": 2}, "structure": {"cell": {"a": 10.198}, "sites": [["Cu", "4a", 0, 0, 0], ["Fe", "4c", 0.25, 0.25, 0.25], ["Cr", "16e", 0.6317, 0.6317, 0.6317], ["Se", "16e", 0.3833, 0.3833, 0.3833], ["S", "16e", 0.8662, 0.8662, 0.8662]], "relaxed_in": "r²SCAN", "starting_structure": "a calculated one from the Materials Project"}, "ground_state": {"method": "r²SCAN", "program": "dft", "energy_above_hull_meV_per_atom": 22, "magnetic_order": "ferrimagnetic"}, "notes_on_the_results": {"notes": ["The conductivity would be 8% higher without four-phonon scattering, and 1% lower in the relaxation-time approximation.", "Our own correction for the longest sound waves, which phono3py's mesh samples poorly, gives 13% of the conductivity.", "The grains' walls are taken to scatter every phonon. The conductivity in grains includes 0.18 W/(m K) of tunnelling, which was calculated again with the walls' scattering added to the modes' widths.", "By the fitted force constants, the lowest optical mode at Γ is 103 cm⁻¹, with 84% of its kinetic energy on Cu and 10% on Se; and the lowest mode of the waves that double the cell, at L, is 62 cm⁻¹, moving the atoms mostly across the wavevector, with 46% of its kinetic energy on Se, 29% on Cr and 15% on S. A mode can be low because its atoms are heavy, so these shares needn't show which atom is held most loosely.", "A separate calculation of its harmonic spectrum, by frozen waves, found no imaginary mode at its own wavevectors."]}, "run_times": {"this_property": ["Drawing of randomly displaced supercells: 1 s on 4 vCPUs (AMD EPYC).", "r²SCAN single point, 60 runs (spin-polarised): from 39 s (42 atoms, 24 k-points) to 3.6 min (70 atoms, 50 k-points) on 16 vCPUs, summing to 94 min.", "phono3py and FourPhonon, phonon Boltzmann transport with three-phonon scattering and randomly sampled four-phonon processes, after a fit of force constants to given forces (14 atoms, 729 three-phonon q-points): 87 s on 16 vCPUs (AMD EPYC).", "Together these used 25 vCPU-hours."]}}